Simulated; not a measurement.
{"formula": "Mg2InSbO6", "space_group": "R3", "property": "band gap under pressure", "method": {"name": "r²SCAN, from cells of slightly less and more volume with the shape and atoms relaxed, at 0 K", "program": "dft", "known_error": "In our tests of r²SCAN on nine mostly stiff crystals without moments, the gap's dE/d ln V was on average 1.0 eV from the measured one and its dE/dP 7 meV per GPa, though a soft crystal's error per GPa can be many times that."}, "notes": ["The slopes leave out spin–orbit coupling, which can change them.", "The remaining notes are on the crystal's structure and ground state.", "The gap in r²SCAN is typically 20 to 30% too narrow, by our tests."], "structure": {"cell": {"a": 5.248, "c": 14.098}, "sites": [["Mg", "3a", 0, 0, 0], ["Mg", "3a", 0, 0, 0.4945], ["In", "3a", 0, 0, 0.2109], ["Sb", "3a", 0, 0, 0.7011], ["O", "9b", 0.0105, 0.7154, 0.6064], ["O", "9b", 0.0281, 0.345, 0.7673]], "relaxed_in": "r²SCAN", "starting_structure": "a calculated one, made by putting other elements into a structure from the Materials Project or the Crystallography Open Database and relaxing it with the learned potential PET-OMat"}, "values": {"gap_slope_with_pressure_meV_per_GPa": 43.3, "gap_slope_with_log_volume_eV": -7.2, "least_direct_gap_slope_with_log_volume_eV": -7.25, "hydrostatic_bulk_modulus_GPa": 166}, "ground_state": {"method": "r²SCAN", "program": "dft", "energy_above_hull_meV_per_atom": 0, "band_gap_eV": 3.08, "band_gap_with_spin_orbit_eV": 3.08, "magnetic_order": "none"}, "notes_on_the_results": {"notes": ["With 2% less and more volume (steps of 0.02 in ln V), and the shape and atoms relaxed, the pressure changes by +3.47 and −3.19 GPa, which is a bulk modulus of 166 GPa. Each 1% of volume changes a by 0.31% and c by 0.38%.", "The r²SCAN gap changes by +144 meV when squeezed and by −144 meV when stretched, so dE/d ln V is −7.20 eV and dE/dP is 43.3 meV per GPa.", "The least direct gap changes by +145 meV when squeezed and by −145 meV when stretched, so its dE/d ln V is −7.25 eV and its dE/dP is 43.6 meV per GPa."]}, "run_times": {"this_property": ["r²SCAN relaxation in a fixed cell, 5 runs (10 atoms, 7×7×7 k-mesh): from 6 s (1 step) to 21 s (5 steps) on 16 vCPUs (AMD EPYC), summing to 59 s.", "r²SCAN single point with band energies, 3 runs (10 atoms, 98 k-points, bands at 52 k-points): 11 to 13 s each on 4 vCPUs (AMD EPYC), summing to 35 s.", "Together these used 18 vCPU-minutes."]}}